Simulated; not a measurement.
{"formula": "CsNa2CuCl4", "space_group": "Cmcm", "property": "spin–orbit splittings at the band edges", "method": {"name": "r²SCAN with spin–orbit coupling", "program": "dft", "known_error": "In our tests on 11 semiconductors with no atom heavier than tellurium, r²SCAN's split-off energies were typically 5% under the measured ones (in Carrier and Wei, arXiv:cond-mat/0403409), while its gaps are usually too narrow, and its spin splittings have had only one test against measurement (Sakano et al., arXiv:1205.3005)."}, "notes": ["The bands, and so the gap, were made self-consistent with spin–orbit coupling, with no atom moved.", "The crystal has an inversion, which with time reversal keeps every level twofold, so no band's spins are split.", "Coordinates of k are in the reciprocal axes of the conventional cell.", "The remaining notes are on the crystal's structure and ground state.", "r²SCAN binds monovalent Cu in halides too weakly against divalent Cu and the metal, by 0.3 to 0.5 eV for each Cu atom in our tests against measurement. So it makes the real CuCl, CuBr and CuI unstable, and halides with less Cu too stable.", "r²SCAN+rVV10 puts Cu's and Ag's filled d levels too high, so such a compound's gap is typically 1 to 2 eV too narrow, and can close."], "values": {"r²SCAN_gap_without_the_coupling_eV": 2.98, "r²SCAN_gap_with_the_coupling_eV": 2.93, "valence_top_at": "zone-boundary point k = (0, 1, 0)", "conduction_bottom_at": "Γ", "valence_spin_splitting_meV": 0, "valence_spin_splitting_coefficient_α_eV_Å": 0, "conduction_spin_splitting_meV": 0, "conduction_spin_splitting_coefficient_α_eV_Å": 0}, "structure": {"cell": {"a": 4.043, "b": 14.145, "c": 13.922}, "sites": [["Cs", "4c", 0, 0.1059, 0.25], ["Na", "8f", 0, 0.3716, 0.0499], ["Cu", "4c", 0, 0.8299, 0.25], ["Cl", "4a", 0, 0, 0], ["Cl", "4c", 0, 0.4145, 0.25], ["Cl", "8f", 0, 0.2551, 0.6099]], "relaxed_in": "r²SCAN+rVV10", "starting_structure": "a calculated one from the Alexandria database"}, "ground_state": {"method": "r²SCAN+rVV10", "program": "dft", "energy_above_hull_meV_per_atom": 30, "magnetic_order": "none"}, "notes_on_the_results": {"notes": ["Without the coupling, neither edge is a threefold level that lies clear of the other bands, so no split-off energy is given."]}, "run_times": {"this_property": ["r²SCAN single point, 2 runs (16 atoms): 12 s (24 k-points) and 26 s (96 k-points) on 4 vCPUs (Intel Xeon).", "r²SCAN single point with band energies (16 atoms, 24 k-points, bands at 60 k-points): 34 s on 16 vCPUs (Intel Xeon).", "r²SCAN single point with band energies (16 atoms, 24 k-points, bands at 14 k-points): 20 s on 4 vCPUs (Intel Xeon).", "r²SCAN+SOC single point with band energies (16 atoms, 24 k-points, with a search for the band edges over many further k-points): 17 s on 16 vCPUs (Intel Xeon).", "Together these used 17 vCPU-minutes."]}}